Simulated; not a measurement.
{"formula": "AgZrGe2O7", "space_group": "C2", "property": "dielectric response", "method": {"name": "r²SCAN finite displacements for the vibrations and the Born charges, by forces and Berry phases, and HSE06 perturbation theory for the electronic permittivity, at 0 K, in its magnetic order", "program": "dft", "known_error": "In our tests of this method on magnetic insulators in which HSE06 gave a value, most of them with a U, the electronic permittivity was typically 5% from the measured one (12 crystals, whose mean errors reached 10%), and the static one typically 7% (15, many measured at room temperature, whose mean errors reached 21%), but no tested crystal had a moment on a 4d or 5d metal."}, "notes": ["Perturbation theory here doesn't take r²SCAN with spin, so the electronic permittivity is HSE06's, on the same structure.", "The indices and the reflectance, at normal incidence, hold well below the gap and above the vibrations, and the polarisability is by Clausius and Mossotti's relation. A single permittivity is a mean over directions, and the single index and the reflectance follow from the mean electronic permittivity. The principal indices are listed lowest first, and the birefringence is their spread.", "Tensors have x along a and y in the plane of a and b, and a Born tensor is that of the atom at its site's listed position, with a row for each direction of the field. An element's sites are numbered in the structure's order.", "The listed frequencies are harmonic, at Γ and transverse, with each degenerate set given once, and a negative one is imaginary. Stability away from Γ wasn't calculated.", "The remaining notes are on the crystal's structure and ground state.", "r²SCAN can choose the wrong magnetic order, or give one to a crystal that really has none."], "caution": "Some of these results are doubtful; see the notes after them.", "values": {"static_permittivity": null, "electronic_permittivity": 4.3, "ionic_permittivity": null, "refractive_index": 2.07, "principal_refractive_indices": [1.891, 2.153, 2.164], "birefringence": 0.273, "reflectance_below_the_gap": 0.122, "electronic_polarisability_Å3_per_formula_unit": 18.3, "static_permittivity_tensor": null, "electronic_permittivity_tensor": [[4.18, 0, 0.52], [0, 4.68, 0], [0.52, 0, 4.03]], "born_charges_e": [{"site": "Ag", "mean": 2.54, "tensor": [[2.65, 0, 0.31], [0, 2.89, 0], [0.53, 0, 2.09]]}, {"site": "Zr", "mean": 5.42, "tensor": [[6.18, 0, -0.46], [0, 5.86, 0], [0.38, 0, 4.21]]}, {"site": "Ge", "mean": 3.96, "tensor": [[3.43, 0.38, 0.73], [-0.18, 3.88, 0.5], [0.15, -0.23, 4.57]]}, {"site": "O1", "mean": -1.95, "tensor": [[-2.92, 0, 0.4], [0, -1.35, 0], [0.37, 0, -1.56]]}, {"site": "O2", "mean": -2.41, "tensor": [[-1.85, -0.08, -0.89], [0, -2.53, 0], [-0.86, -0.01, -2.86]]}, {"site": "O3", "mean": -2.31, "tensor": [[-1.69, 0.46, -0.4], [0.72, -3.03, 1.15], [-0.41, 1.26, -2.2]]}, {"site": "O4", "mean": -2.24, "tensor": [[-2.85, 0.12, 0.44], [0.07, -2.01, 0.98], [0.49, 0.78, -1.87]]}], "infrared_active_frequencies_cm-1": [-27, 97, 104, 123, 138, 139, 183, 189, 222, 226, 243, 271, 277, 300, 317, 350, 360, 363, 399, 407, 456, 478, 512, 699, 715, 730, 751, 823, 896, 918], "permittivity_that_each_adds": null, "other_optical_frequencies_cm-1": [], "highest_polar_longitudinal_frequency_cm-1": 941}, "structure": {"cell": {"a": 6.955, "b": 8.741, "c": 4.973, "beta": 103.91}, "sites": [["Ag", "2a", 0, 0, 0], ["Zr", "2a", 0, 0.6172, 0], ["Ge", "4c", 0.2095, 0.2888, 0.4143], ["O", "2b", 0, 0.2112, 0.5], ["O", "4c", 0.1069, 0.8035, 0.2759], ["O", "4c", 0.1654, 0.465, 0.254], ["O", "4c", 0.2466, 0.6482, 0.8181]], "relaxed_in": "r²SCAN", "starting_structure": "a calculated one from the Open Quantum Materials Database"}, "ground_state": {"method": "r²SCAN", "program": "dft", "energy_above_hull_meV_per_atom": 73, "magnetic_order": "antiferromagnetic"}, "notes_on_the_results": {"notes": ["The static permittivity is too unsure to count as a result. A vibration at Γ is imaginary, at 27i cm⁻¹, so in r²SCAN the crystal would distort, unless zero-point motion or heat holds it. The ions' response holds only at a minimum. Moving the atoms along the vibration at 27i cm⁻¹ would lower the space group to P1. From the electrons and the real vibrations alone, the static permittivity would be 11.2 along b, and from 10.8 to 16.8 in the plane of a and c, with a mean of 12.9. That leaves out a polar vibration that came out imaginary or at zero, so a real crystal's value may be far higher for a field along that vibration's dipole.", "The lowest optical vibration's kinetic energy is 72% Ag, 13% Ge and 13% O, and the highest one's 96% O.", "Where the gap without exact exchange is narrow or closed, as it is here, HSE06's electronic permittivity can be far off.", "For comparison, the crystal was relaxed again and calculated wholly in PBEsol, with a U of 5 eV on Ag. Its volume there is 0.1% larger. Its gap on the k-mesh is then 0.61 eV. That gives a mean electronic permittivity of 6.66 and no firm static one, with the lowest vibration at 36i cm⁻¹. That relaxation, and any run in PBEsol with phonons or Berry phases, count in this record's times, but not in its values.", "The remaining notes are on the crystal's structure and ground state.", "Without a U, the gap in r²SCAN of a compound with moments on an open d shell can be several times too narrow."]}, "run_times": {"this_property": ["r²SCAN finite-difference Γ-point phonons with their ground state, 2 runs (22 atoms, spin-polarised): 16 min (84 k-points) and 50 min (320 k-points) on 16 vCPUs (Intel Xeon).", "r²SCAN single point with Berry-phase polarisation, 34 runs (22 atoms, 240 k-points, spin-polarised): 39 s to 3.0 min each on 16 vCPUs, summing to 56 min.", "HSE06 single point (22 atoms, 36 k-points, spin-polarised): 2.0 min on 16 vCPUs (Intel Xeon).", "HSE06 DFPT permittivity and Born charges with their ground state (22 atoms, 36 k-points, further k-points of its own for the field's response, spin-polarised): 13 min on 32 vCPUs (Intel Xeon).", "PBEsol+U single point, 4 runs (22 atoms, spin-polarised): from 7 s (20 k-points, light settings) to 17 s (36 k-points) on 4 vCPUs (AMD EPYC), summing to 47 s.", "PBEsol+U single point, 2 runs (22 atoms, spin-polarised): 12 s (160 k-points) and 25 s (144 k-points) on 16 vCPUs.", "PBEsol+U search for the lowest filling of the orbitals, 2 runs (22 atoms, 12 k-points, spin-polarised, light settings): 6 to 7 s each on 4 vCPUs (AMD EPYC).", "PBEsol+U relaxation (22 atoms, 60 k-points, spin-polarised, 6 steps): 25 s on 16 vCPUs (Intel Xeon).", "PBEsol+U single point with band energies, 3 runs (22 atoms, 144 k-points, spin-polarised): from 26 s (bands at 11 k-points) to 73 s (bands at 149 k-points) on 16 vCPUs (Intel Xeon), summing to 2.4 min.", "PBEsol+U DFPT Γ-point phonons, permittivity and Born charges with their ground state (22 atoms, 80 k-points, further k-points of its own for the field's response, spin-polarised): 5.1 min on 16 vCPUs (Intel Xeon).", "PBEsol+U DFPT Γ-point phonons with their ground state (22 atoms, 320 k-points, spin-polarised): 16 min on 16 vCPUs (Intel Xeon).", "Together these used 47 vCPU-hours."]}}